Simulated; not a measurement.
{"formula": "RbMgInF6", "space_group": "Imma", "property": "spin–orbit splittings at the band edges", "method": {"name": "r²SCAN with spin–orbit coupling", "program": "dft", "known_error": "In our tests on 11 semiconductors with no atom heavier than tellurium, r²SCAN's split-off energies were typically 5% under the measured ones (in Carrier and Wei, arXiv:cond-mat/0403409), while its gaps are usually too narrow, and its spin splittings have had only one test against measurement (Sakano et al., arXiv:1205.3005)."}, "notes": ["The bands, and so the gap, were made self-consistent with spin–orbit coupling, with no atom moved.", "The crystal has an inversion, which with time reversal keeps every level twofold, so no band's spins are split.", "Coordinates of k are in the reciprocal axes of the conventional cell.", "The remaining notes are on the crystal's structure and ground state.", "The gap of a halide in r²SCAN is typically 25 to 35% too narrow, by our tests."], "values": {"r²SCAN_gap_without_the_coupling_eV": 5.54, "r²SCAN_gap_with_the_coupling_eV": 5.54, "valence_top_at": "near k = (0.54, 0, 0.04)", "conduction_bottom_at": "Γ", "valence_spin_splitting_meV": 0, "valence_spin_splitting_coefficient_α_eV_Å": 0, "conduction_spin_splitting_meV": 0, "conduction_spin_splitting_coefficient_α_eV_Å": 0}, "structure": {"cell": {"a": 7.344, "b": 7.698, "c": 10.596}, "sites": [["Rb", "4e", 0, 0.25, 0.5677], ["Mg", "4c", 0.25, 0.25, 0.25], ["In", "4a", 0, 0, 0], ["F", "4e", 0, 0.25, 0.2996], ["F", "4e", 0, 0.25, 0.9178], ["F", "16j", 0.2104, 0.0666, 0.119]], "relaxed_in": "r²SCAN", "starting_structure": "a calculated one from the Alexandria database"}, "ground_state": {"method": "r²SCAN", "program": "dft", "energy_above_hull_meV_per_atom": 17, "magnetic_order": "none"}, "notes_on_the_results": {"notes": ["Without the coupling, neither edge is a threefold level that lies clear of the other bands, so no split-off energy is given."]}, "run_times": {"this_property": ["r²SCAN+SOC single point with band energies (18 atoms, 3×3×3 k-mesh, with a search for the band edges over many further k-points): 18 s on 16 vCPUs (Intel Xeon)."]}}